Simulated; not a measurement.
{"formula": "Mn2Pt4Zn3", "space_group": "C2/m", "property": "magnetic moments under pressure", "method": {"name": "r²SCAN, from cells of slightly less and more volume with the shape and atoms relaxed, at 0 K", "program": "dft", "known_error": "In our tests of r²SCAN on three strongly magnetic metals, the net moment's fall with pressure was within 12% of the measured one in two of them, but three times too small in YFe₂, and in 29 crystals whose d ln m/d ln V was 1 or more, another meta-GGA found no magnetic order in half, and typically differed by a factor of two in the rest."}, "notes": ["The values leave out spin–orbit coupling.", "The remaining notes are on the crystal's structure and ground state.", "r²SCAN can give a metal moments that are too large, or that the real one lacks, and can choose the wrong order."], "structure": {"cell": {"a": 8.227, "b": 3.971, "c": 8.198, "beta": 103.72}, "sites": [["Mn", "4i", 0.3252, 0, 0.7789], ["Pt", "4i", 0.0148, 0, 0.331], ["Pt", "4i", 0.336, 0, 0.1118], ["Zn", "2a", 0, 0, 0], ["Zn", "4i", 0.3422, 0, 0.4454]], "relaxed_in": "r²SCAN", "starting_structure": "a calculated one from the Alexandria database"}, "values": {"log_moment_slope_with_log_volume": 0.41, "hydrostatic_bulk_modulus_GPa": 171}, "ground_state": {"method": "r²SCAN", "program": "dft", "energy_above_hull_meV_per_atom": 50, "magnetic_order": "antiferromagnetic"}, "notes_on_the_results": {"notes": ["With 2% less and more volume (steps of 0.02 in ln V), and the shape and atoms relaxed, in the same magnetic order, the pressure changes by +3.60 and −3.25 GPa, which is a bulk modulus of 171 GPa. Each 1% of volume changes a by 0.34%, b by 0.32% and c by 0.36%, and the angles too.", "The integral of the spin density's size, which is 1.02 μB per atom, changes by −0.83% when squeezed and by +0.80% when stretched, so d ln m/d ln V is 0.41."]}, "run_times": {"this_property": ["r²SCAN relaxation in a fixed cell, 7 runs (18 atoms, 405 k-points, spin-polarised): from 56 s (2 steps) to 2.3 min (3 steps) on 16 vCPUs, summing to 10 min."]}}